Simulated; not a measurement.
{"formula": "Rb2U3WO12", "space_group": "C2/m", "property": "electric field gradients and quadrupole couplings", "method": {"name": "r²SCAN+U (U = 1 eV on uranium and 3 eV on W)", "program": "dft", "known_error": "In our tests on 74 crystals, none a known magnet or with a U, 83 quadrupole couplings lay typically 10% from the measured ones, but small ones can be far off, and in four salts with nearly degenerate d orbitals Fe's Mössbauer splittings were mostly 1.6 to 3 times too large."}, "notes": ["The gradients are for atoms at rest. Vzz is the tensor's principal value of largest size. A coupling is the size of eQVzz/h, for the isotope's tabulated quadrupole moment Q (Stone, IAEA, INDC(NDS)-0833, 2021). A site's number counts its element's sites in the structure's order.", "Spin–orbit coupling is left out, which can move the gradients at and beside U and W. In our tests it moved some heavy elements' by next to nothing, and Bi's in Bi₂Se₃ by over half.", "We haven't compared a gradient at W with measurement, so the known error doesn't cover it.", "The gradients are those of the magnetic state, whose order, uneven filling of the orbitals or slight distortion can give a site a gradient or an asymmetry that the structure's symmetry forbids. Where it makes a site's atoms differ, the largest is given. An NQR line leaves out the hyperfine field of that order, which would split it.", "The remaining notes are on the crystal's structure and ground state.", "The ground state's moments on uranium are the spins alone, without the orbital moments that spin–orbit coupling brings. The real moments on uranium, and their order, may be quite different, or they may vanish.", "In our tests on UO₂, CeO₂ and CeF₃, the gap in r²SCAN+U was about 1 to 3 eV too narrow (against the measured gaps in Chen and Kaltsoyannis, J. Phys. Chem. C 126, 11426, 2022; Lukens et al., Chemical Science, 2023; and Itoh et al., Journal of Luminescence, 2009).", "With spin–orbit coupling a gap in r²SCAN+U is usually too narrow, so it needn't be nearer the real one than the gap without.", "r²SCAN+U can choose the wrong magnetic order, or give one to a crystal that really has none.", "With a U, an order of the d orbitals can distort a crystal far more than it really does."], "caution": "Some of these results are doubtful; see the notes after them.", "values": {"sites": {"Rb": {"Vzz_1e21_V_per_m2": 0.61, "asymmetry": 0.13, "Vzz_axis": "at 76° to its shortest bond (to O)", "isotope": "87Rb", "quadrupole_coupling_size_MHz": 1.98, "highest_NQR_line_MHz": 0.994}, "U1": {"Vzz_1e21_V_per_m2": null}, "U2": {"Vzz_1e21_V_per_m2": null}, "W": {"Vzz_1e21_V_per_m2": 3.61, "asymmetry": 0.23}, "O1": {"Vzz_1e21_V_per_m2": 2.5, "asymmetry": 0.46, "isotope": "17O", "quadrupole_coupling_size_MHz": 1.55, "highest_NQR_line_MHz": 0.448}, "O2": {"Vzz_1e21_V_per_m2": 1.07, "asymmetry": 0.81, "isotope": "17O", "quadrupole_coupling_size_MHz": 0.659, "highest_NQR_line_MHz": 0.18}, "O3": {"Vzz_1e21_V_per_m2": 2.05, "asymmetry": 0.61, "isotope": "17O", "quadrupole_coupling_size_MHz": 1.27, "highest_NQR_line_MHz": 0.358}, "O4": {"Vzz_1e21_V_per_m2": 1.99, "asymmetry": 0.72, "isotope": "17O", "quadrupole_coupling_size_MHz": 1.23, "highest_NQR_line_MHz": 0.342}}}, "structure": {"cell": {"a": 13.2, "b": 7.8, "c": 7.732, "beta": 123.62}, "sites": [["Rb", "4i", 0.3862, 0, 0.1597], ["U", "2a", 0, 0, 0], ["U", "4f", 0.25, 0.25, 0.5], ["W", "2c", 0, 0, 0.5], ["O", "4i", 0.0543, 0, 0.7859], ["O", "4i", 0.3249, 0, 0.5638], ["O", "8j", 0.1165, 0.1757, 0.5608], ["O", "8j", 0.1256, 0.1869, 0.1711]], "relaxed_in": "r²SCAN+U (U = 1 eV on uranium and 3 eV on W)", "starting_structure": "a calculated one from the Alexandria database"}, "ground_state": {"method": "r²SCAN+U", "program": "dft", "energy_above_hull_meV_per_atom": 47, "magnetic_order": "antiferromagnetic"}, "notes_on_the_results": {"notes": ["In 10²¹ V/m², Vzz comes out as +7.9 (asymmetry 0.32) at U1 and −12.3 (asymmetry 0.93) at U2. That isn't given as a value, since the f shell may be partly filled, and this calculation can't be relied on for which of its orbitals are filled.", "Where the asymmetry is near 1, Vzz's sign and axis say little.", "The remaining notes are on the crystal's structure and ground state.", "The crystal's relaxation began in space group R-3m with 18 atoms in the primitive cell, and didn't keep that symmetry.", "The electrons with a U may settle in several states, and this is the lowest that a search found in this cell.", "The ground state's band edges weren't searched for again with spin–orbit coupling, so its gap with that may be too wide."]}, "run_times": {"this_property": ["r²SCAN+U single point with electric field gradients (36 atoms, 64 k-points, spin-polarised): 2.0 min on 16 vCPUs (Intel Xeon)."]}}